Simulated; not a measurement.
{"formula": "C17H20ClN", "space_group": "P2_1", "property": "Bader charges", "method": {"name": "r²SCAN+rVV10, with Bader's analysis of the density", "program": "our DFT code", "known_error": "In our tests on over 100 crystals, our DFT code's and VASP's mean charges of an element differed by 0.01 e in the median, and by about 0.3 e at most, in perchlorates, where our DFT code's match a calculation with all the electrons."}, "notes": ["Sites are numbered by element in the order of the structure's list, and are given only where an element's atoms differ by 0.05 e or more.", "A Bader charge is not an oxidation state: in a salt it's usually smaller, and in an alloy it also counts how the atoms share the space.", "Our own script averages the atoms' charges, and gives any maximum of the density on a bond between two like atoms of a non-metal or metalloid to those atoms.", "The remaining notes are on the crystal's structure and ground state.", "In a crystal of molecules, the gap in r²SCAN+rVV10 was typically 35 to 45% narrower than by G₀W₀ in our tests."], "values": {"mean_charges_e": {"C": 0.04, "H": 0.04, "N": -1.07, "Cl": -0.34}, "charges_of_unlike_sites_e": {"C1": -0.02, "C2": -0.05, "C3": 0.36, "C4": 0.35, "C5": -0.05, "C6": -0.05, "C7": -0.05, "C8": -0.03, "C9": -0.06, "C10": -0.06, "C11": 0.38, "C12": -0.05, "C13": -0.05, "C14": -0.04, "C15": -0.05, "C16": 0.12, "C17": 0.0}, "mean_basin_volumes_Å3": {"C": 10.5, "H": 6.9, "N": 10.2, "Cl": 30.1}}, "structure": {"cell": {"a": 9.469, "b": 7.043, "c": 11.817, "beta": 111.99}, "sites": [["C", "2a", 0.0073, 0.0072, 0.3172], ["C", "2a", 0.0466, 0.6921, 0.4047], ["C", "2a", 0.0704, 0.1899, 0.29], ["C", "2a", 0.0911, 0.1016, 0.0984], ["C", "2a", 0.104, 0.8558, 0.3722], ["C", "2a", 0.1084, 0.1767, 0.618], ["C", "2a", 0.1475, 0.4898, 0.7066], ["C", "2a", 0.1948, 1, 0.0481], ["C", "2a", 0.2055, 0.3258, 0.6744], ["C", "2a", 0.2109, 0.057, 0.9408], ["C", "2a", 0.2702, 0.3237, 0.2345], ["C", "2a", 0.2762, 0.8419, 0.1105], ["C", "2a", 0.3076, 0.9581, 0.897], ["C", "2a", 0.3726, 0.7438, 0.0672], ["C", "2a", 0.3895, 0.8026, 0.9605], ["C", "2a", 0.4108, 0.312, 0.352], ["C", "2a", 0.4839, 0.6508, 0.6469], ["H", "2a", 0.0002, 0.005, 0.0981], ["H", "2a", 0.0236, 0.7874, 0.7597], ["H", "2a", 0.0348, 0.2224, 0.0397], ["H", "2a", 0.1222, 0.5762, 0.4494], ["H", "2a", 0.1357, 0.2589, 0.3771], ["H", "2a", 0.1526, 0.0487, 0.5924], ["H", "2a", 0.1479, 0.1789, 0.8904], ["H", "2a", 0.2096, 0.4586, 0.2305], ["H", "2a", 0.2249, 0.8692, 0.3908], ["H", "2a", 0.2227, 0.6065, 0.7507], ["H", "2a", 0.2639, 0.7974, 0.1942], ["H", "2a", 0.3077, 0.3224, 0.1574], ["H", "2a", 0.3268, 0.3142, 0.695], ["H", "2a", 0.3189, 0.0039, 0.8132], ["H", "2a", 0.3793, 0.3061, 0.4318], ["H", "2a", 0.3827, 0.6504, 0.5632], ["H", "2a", 0.4352, 0.6219, 0.1168], ["H", "2a", 0.4667, 0.7263, 0.9282], ["H", "2a", 0.4492, 0.6615, 0.725], ["H", "2a", 0.4552, 0.0169, 0.3462], ["N", "2a", 0.1728, 0.16, 0.2252], ["Cl", "2a", 0.5137, 0.5362, 0.3694]], "relaxed_in": "r²SCAN+rVV10", "starting_structure": "a measured one from the Crystallography Open Database"}, "ground_state": {"method": "r²SCAN+rVV10", "program": "our DFT code", "energy_above_hull_meV_per_atom": 172, "magnetic_order": "none"}, "notes_on_the_results": {"notes": ["The basins leave out 2% of the cell, where the density is under 0.001 electrons per bohr³.", "The remaining notes are on the crystal's structure and ground state.", "Its volume ends 5% smaller than in the measured structure from which it began. The calculation leaves out thermal and zero-point expansion."]}, "run_times": {"this_property": ["Our DFT code, r²SCAN+rVV10 single point with Bader charges (78 atoms, 60 k-points): 31 s on 16 vCPUs (AMD EPYC)."]}}